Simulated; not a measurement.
{"material": "amorphous SiO₂/largely crystalline HfO₂ with an oxide layer of 50% Sr and 50% V", "family": "dipole layers between amorphous silica and largely crystalline hafnia", "design": {"dopant": "V", "codopant": "Sr", "share": 50}, "added_cations_1e14_per_cm2": {"Sr": 3.63, "V": 3.63}, "method": "Learned potentials made this structure. NEP89 quenched the two films, and PET-MAD relaxed them, and then, with every mass set to 25 u, melted the middle of the stack at 5000 K, held it at 3200 K for 4.5 ps, cooled it to 1400 K in 9 ps and then to 100 K, and relaxed it. r²SCAN at 500 eV (PAW, Γ point, dipole correction) then relaxed it for up to 12 steps, towards 0.12 eV/Å. Atoms tagged 0 stayed where the potentials put them, and those tagged 2 moved as one body. The undoped stacks' and crystalline oxides' values were calculated beforehand in the DFT code, with the same PAW files. A threshold shift is the vacuum step of a blank, which is the same stack with a layer of HfO₂, less this stack's.", "check_against_measurements": "This method missed its check: for six elements, differences between mean shifts were 0.32 V off, where 0.25 was allowed and predicting no change gives 0.44. That supports a large change's direction, and not its size. The other quantities are unchecked. Measured with Sr alone, in other stacks: the most negative of five caps of unknown dose (Kirsch et al., Applied Physics Letters, 2008), whose shifts were 0.25 to 0.6 V in size (Sivasubramani et al., VLSI Symposium 2007). No measured shift was compared for V.", "limits": "There is no silicon channel, gate metal or fixed charge, and the layer was put at the interface by hand. The potentials have no explicit long-range electrostatics. PET-MAD's energies favour large dipoles more than r²SCAN's do, so it probably exaggerates differences between layers. The slab's free faces can set its gap. The melt's height is fixed by an assumed volume for each oxide, which the added thickness mostly repeats.", "note": "This is one small glass. Its step scatters from glass to glass by 0.6 to 1.2 V, depending on the layer, so only the mean of many is a prediction. A state's shares are as the DFT code divides it among the atoms, and another division would give other shares.", "zero_of_the_shifts": "The blank only adds HfO₂ to HfO₂, which should shift nothing, yet its vacuum step lies 0.26 ± 0.05 V from that of the stack with no layer, for an unknown cause. So the zero of these shifts is unsure by about that much, and those from the blank were mostly more negative than the measured ones.", "threshold_shift_of_all_cells_V": {"mean": -0.648, "standard_error": 0.08, "cells": 126, "mean_from_the_stack_with_no_layer": -0.387}, "r2SCAN": {"vacuum_step_hafnia_less_silica_eV": -1.012, "slab_gap_eV": 1.639, "highest_filled_state_shares": {"O": 0.93, "Si": 0.04, "Hf": 0.0, "Sr": 0.01, "V": 0.01}, "lowest_empty_state_shares": {"O": 0.22, "Si": 0.0, "Hf": 0.03, "Sr": 0.0, "V": 0.74}, "threshold_shift_V": -0.81, "largest_force_left_eV_per_angstrom": 0.082, "dopants": {"Sr": {"effective_coordination_number": 5.23, "oxygen_bond_angstrom": 2.527, "share_of_its_oxygens_on_Si": 0.53, "share_of_its_oxygens_on_Hf": 0.24}, "V": {"effective_coordination_number": 3.96, "oxygen_bond_angstrom": 1.736, "share_of_its_oxygens_on_Si": 0.18, "share_of_its_oxygens_on_Hf": 0.47}}, "Si_O_Si_bridges": 42, "oxygens_on_one_Si": 11, "O_O_bonds": 0}, "structure_from_the_learned_potentials": {"cell_angstrom": [10.5, 10.5, 29.0], "elements": "O O Si O O O O O O Si Si Si Si O O Si O Si O O O Si Si O O Si O O Si O O O O Si O Si Si O O Si O O O O O O O O Si O O O Si O O O O Si Si Si Si O Si Si O O O O O Si O O Hf O O Hf O Hf Hf O O O Hf Hf O O Hf O Hf O Hf O O O Hf O Hf O O O O O Hf O O O O O O O O O O O O O O O O Hf O O Hf Hf O O O Hf O O Hf Hf O O O Hf O O Hf Hf O Hf Hf Hf O Sr O O O O V Sr O O O V O O Sr O V V O O Sr O", "tags": "1100100101001000111011101110101010011110011010010110010101100001001110102121212121212111222222121111122122221112111121111112112222112222122121221111111111111111111111", "positions_angstrom": [[4.346, 2.595, 14.743], [4.754, 8.138, 9.732], [0.344, 5.976, 6.003], [9.718, 9.804, 5.191], [6.498, 2.886, 9.984], [4.152, 6.838, 7.69], [7.251, 0.693, 5.076], [9.902, 5.127, 10.416], [0.529, 8.757, 7.31], [7.582, 1.623, 10.193], [0.458, 9.596, 8.682], [3.5, 6.407, 6.263], [4.224, 3.539, 13.483], [6.832, 5.11, 6.553], [0.654, 3.058, 7.734], [5.507, 4.121, 6.421], [7.025, 0.237, 9.458], [9.413, 8.309, 10.983], [7.767, 5.412, 8.955], [6.113, 8.684, 7.695], [1.24, 2.334, 10.343], [5.184, 3.792, 9.535], [8.351, 5.605, 10.456], [4.323, 5.068, 5.806], [0.423, 7.393, 11.088], [1.842, 8.431, 11.071], [5.703, 3.836, 12.895], [5.189, 3.599, 7.929], [0.24, 2.086, 9.023], [5.562, 2.706, 5.549], [7.642, 4.886, 11.692], [8.28, 10.356, 7.279], [8.218, 3.11, 13.659], [6.818, 10.139, 7.962], [4.544, 0.043, 5.159], [2.493, 3.307, 10.912], [4.742, 1.217, 15.557], [5.066, 7.0, 12.223], [9.694, 9.228, 9.647], [5.759, 1.071, 5.713], [3.595, 9.379, 7.31], [3.608, 4.958, 14.023], [7.797, 1.223, 11.701], [9.48, 6.137, 6.932], [3.096, 2.967, 12.402], [8.721, 3.647, 7.283], [3.735, 7.748, 5.301], [1.741, 9.13, 9.594], [0.486, 8.895, 5.676], [9.191, 2.014, 9.609], [8.286, 7.209, 10.687], [1.92, 6.02, 6.48], [4.563, 8.34, 8.114], [0.273, 5.533, 12.981], [1.916, 9.595, 5.231], [3.764, 3.104, 9.95], [0.292, 7.362, 5.106], [4.456, 6.845, 10.714], [7.254, 4.325, 13.179], [8.717, 0.44, 5.807], [3.476, 9.358, 5.681], [0.119, 4.393, 5.524], [10.071, 3.192, 6.518], [0.553, 5.622, 11.457], [9.642, 1.796, 5.806], [0.574, 0.648, 8.306], [2.868, 7.169, 11.014], [1.752, 9.499, 12.227], [1.329, 0.264, 18.316], [8.234, 5.179, 7.42], [9.128, 9.164, 12.254], [5.866, 0.78, 7.309], [6.615, 5.892, 22.398], [9.988, 6.732, 16.377], [4.866, 7.005, 22.107], [4.773, 4.139, 19.796], [6.614, 4.519, 23.87], [6.396, 1.694, 18.367], [1.368, 3.228, 23.498], [6.702, 0.368, 20.171], [3.117, 4.519, 23.869], [8.287, 2.531, 18.388], [8.366, 8.478, 23.494], [3.05, 1.525, 18.427], [1.369, 9.733, 21.911], [10.067, 0.329, 20.238], [8.397, 4.093, 19.755], [1.375, 2.784, 18.174], [3.115, 5.892, 22.395], [3.116, 9.769, 23.87], [10.116, 0.645, 22.394], [10.116, 4.521, 23.87], [3.116, 2.078, 23.924], [6.616, 7.328, 23.923], [1.316, 9.438, 19.768], [1.368, 4.483, 21.914], [10.352, 6.673, 18.406], [10.134, 3.037, 20.009], [4.738, 2.848, 18.209], [6.145, 1.453, 16.378], [4.761, 5.628, 18.36], [8.364, 4.483, 21.915], [8.366, 3.228, 23.497], [10.217, 5.599, 20.225], [10.116, 2.08, 23.922], [3.115, 7.328, 23.92], [4.866, 1.757, 22.107], [10.116, 7.331, 23.922], [9.859, 1.634, 16.424], [4.737, 8.019, 18.337], [8.024, 9.126, 15.594], [8.364, 9.733, 21.91], [5.181, 7.133, 14.994], [9.47, 4.1, 15.72], [3.074, 0.319, 20.228], [4.846, 0.297, 18.428], [8.366, 7.008, 22.106], [3.08, 3.032, 20.057], [6.632, 5.745, 20.078], [8.37, 5.703, 16.112], [1.489, 8.008, 18.236], [6.535, 3.177, 19.986], [10.178, 1.616, 18.43], [6.616, 0.642, 22.397], [6.991, 6.839, 17.303], [8.884, 0.765, 14.428], [10.115, 9.771, 23.863], [1.367, 8.478, 23.494], [4.866, 9.73, 21.913], [1.368, 1.76, 22.107], [8.387, 9.614, 19.758], [1.368, 4.119, 19.788], [4.867, 4.481, 21.912], [6.617, 2.078, 23.923], [6.617, 9.769, 23.869], [4.866, 8.476, 23.496], [8.723, 10.402, 17.946], [8.366, 1.759, 22.106], [3.116, 0.642, 22.398], [3.071, 6.877, 18.778], [1.366, 7.008, 22.105], [4.832, 9.495, 19.837], [10.115, 5.893, 22.398], [4.867, 3.227, 23.496], [1.526, 5.487, 18.217], [10.162, 0.838, 12.203], [7.391, 5.429, 14.364], [0.393, 2.556, 14.024], [6.727, 8.314, 19.677], [4.818, 0.018, 14.488], [4.197, 6.682, 13.83], [6.999, 9.98, 13.428], [3.367, 1.024, 16.458], [3.081, 5.585, 20.312], [9.907, 8.274, 19.623], [6.138, 6.865, 18.701], [3.079, 8.317, 20.186], [0.14, 9.553, 15.746], [1.217, 5.219, 15.027], [1.866, 4.801, 10.928], [9.477, 2.52, 14.853], [9.177, 10.24, 15.97], [8.746, 5.262, 18.146], [4.969, 5.378, 10.101], [2.428, 9.781, 14.684], [2.739, 7.432, 14.15]]}, "structure_after_r2SCAN": {"cell_angstrom": [10.5, 10.5, 29.0], "elements": "O O Si O O O O O O Si Si Si Si O O Si O Si O O O Si Si O O Si O O Si O O O O Si O Si Si O O Si O O O O O O O O Si O O O Si O O O O Si Si Si Si O Si Si O O O O O Si O O Hf O O Hf O Hf Hf O O O Hf Hf O O Hf O Hf O Hf O O O Hf O Hf O O O O O Hf O O O O O O O O O O O O O O O O Hf O O Hf Hf O O O Hf O O Hf Hf O O O Hf O O Hf Hf O Hf Hf Hf O Sr O O O O V Sr O O O V O O Sr O V V O O Sr O", "tags": "1100100101001000111011101110101010011110011010010110010101100001001110102121212121212111222222121111122122221112111121111112112222112222122121221111111111111111111111", "positions_angstrom": [[4.38, 2.617, 14.637], [4.747, 8.145, 9.728], [0.344, 5.976, 6.003], [9.718, 9.804, 5.191], [6.496, 2.866, 9.95], [4.152, 6.838, 7.69], [7.251, 0.693, 5.076], [9.907, 5.109, 10.308], [0.529, 8.757, 7.31], [7.575, 1.613, 10.157], [0.458, 9.596, 8.682], [3.5, 6.407, 6.263], [4.206, 3.53, 13.364], [6.832, 5.11, 6.553], [0.654, 3.058, 7.734], [5.507, 4.121, 6.421], [7.013, 0.215, 9.454], [9.429, 8.266, 10.967], [7.727, 5.417, 8.924], [6.113, 8.684, 7.695], [1.221, 2.318, 10.314], [5.182, 3.779, 9.531], [8.362, 5.592, 10.395], [4.323, 5.068, 5.806], [0.431, 7.356, 11.012], [1.842, 8.392, 11.009], [5.646, 3.767, 12.672], [5.189, 3.599, 7.929], [0.222, 2.082, 9.004], [5.562, 2.706, 5.549], [7.639, 4.836, 11.58], [8.28, 10.356, 7.279], [8.128, 3.039, 13.518], [6.818, 10.139, 7.962], [4.544, 0.043, 5.159], [2.472, 3.29, 10.852], [4.721, 1.155, 15.307], [5.096, 7.03, 12.189], [9.715, 9.26, 9.679], [5.759, 1.071, 5.713], [3.595, 9.379, 7.31], [3.643, 4.966, 13.9], [7.799, 1.186, 11.647], [9.48, 6.137, 6.932], [3.028, 2.961, 12.352], [8.721, 3.647, 7.283], [3.735, 7.748, 5.301], [1.763, 9.085, 9.534], [0.486, 8.895, 5.676], [9.172, 2.004, 9.562], [8.3, 7.19, 10.626], [1.92, 6.02, 6.48], [4.563, 8.34, 8.114], [0.288, 5.471, 12.87], [1.916, 9.595, 5.231], [3.764, 3.077, 9.924], [0.292, 7.362, 5.106], [4.468, 6.838, 10.696], [7.179, 4.248, 13.022], [8.717, 0.44, 5.807], [3.476, 9.358, 5.681], [0.119, 4.393, 5.524], [10.071, 3.192, 6.518], [0.562, 5.591, 11.351], [9.642, 1.796, 5.806], [0.574, 0.648, 8.306], [2.878, 7.144, 11.0], [1.714, 9.472, 12.144], [1.303, 0.157, 18.011], [8.234, 5.179, 7.42], [9.134, 9.075, 12.258], [5.866, 0.78, 7.309], [6.581, 5.761, 22.078], [9.97, 6.671, 16.099], [4.832, 6.874, 21.787], [4.748, 4.037, 19.473], [6.58, 4.388, 23.55], [6.376, 1.578, 18.098], [1.334, 3.097, 23.178], [6.672, 0.256, 19.866], [3.083, 4.388, 23.548], [8.261, 2.429, 18.098], [8.332, 8.347, 23.174], [3.021, 1.431, 18.158], [1.335, 9.602, 21.591], [10.031, 0.205, 19.927], [8.37, 3.977, 19.451], [1.344, 2.682, 17.88], [3.081, 5.761, 22.075], [3.081, 9.638, 23.55], [10.082, 0.514, 22.074], [10.082, 4.39, 23.55], [3.082, 1.947, 23.604], [6.582, 7.197, 23.602], [1.281, 9.327, 19.452], [1.333, 4.352, 21.594], [10.332, 6.57, 18.11], [10.111, 2.928, 19.717], [4.72, 2.744, 17.907], [6.142, 1.309, 16.11], [4.748, 5.525, 18.037], [8.33, 4.352, 21.595], [8.332, 3.097, 23.177], [10.201, 5.484, 19.91], [10.082, 1.949, 23.602], [3.081, 7.197, 23.6], [4.832, 1.626, 21.787], [10.082, 7.2, 23.602], [9.858, 1.548, 16.164], [4.71, 7.922, 18.015], [7.934, 9.015, 15.34], [8.33, 9.602, 21.59], [5.198, 7.147, 14.954], [9.474, 4.038, 15.478], [3.031, 0.195, 19.92], [4.809, 0.197, 18.143], [8.331, 6.876, 21.786], [3.055, 2.922, 19.754], [6.602, 5.635, 19.767], [8.357, 5.64, 15.855], [1.458, 7.906, 17.93], [6.505, 3.069, 19.69], [10.151, 1.51, 18.158], [6.582, 0.511, 22.077], [7.007, 6.775, 17.047], [8.783, 0.704, 14.226], [10.081, 9.64, 23.543], [1.333, 8.347, 23.174], [4.832, 9.599, 21.593], [1.333, 1.629, 21.787], [8.346, 9.489, 19.461], [1.344, 4.017, 19.469], [4.833, 4.35, 21.592], [6.583, 1.947, 23.603], [6.582, 9.638, 23.549], [4.832, 8.345, 23.176], [8.65, 10.314, 17.66], [8.332, 1.628, 21.786], [3.082, 0.511, 22.078], [3.05, 6.777, 18.457], [1.332, 6.877, 21.785], [4.797, 9.372, 19.522], [10.081, 5.762, 22.078], [4.833, 3.096, 23.176], [1.504, 5.381, 17.872], [10.15, 0.737, 12.074], [7.272, 5.361, 14.188], [0.334, 2.454, 13.782], [6.678, 8.206, 19.401], [4.734, 0.008, 14.188], [4.218, 6.7, 13.789], [6.915, 9.904, 13.211], [3.342, 0.947, 16.195], [3.043, 5.47, 19.981], [9.86, 8.165, 19.3], [6.106, 6.764, 18.41], [3.046, 8.197, 19.87], [0.042, 9.464, 15.483], [1.24, 5.127, 14.923], [1.875, 4.794, 10.794], [9.434, 2.448, 14.641], [9.076, 10.143, 15.71], [8.725, 5.156, 17.852], [4.96, 5.366, 10.094], [2.342, 9.758, 14.561], [2.746, 7.408, 14.136]]}, "run_times": ["melt and quench of 2 cells with the learned potential PET-MAD, 64 runs (166 atoms): 2,007 to 5,670 s each on 4 vCPUs (AMD EPYC, Intel Xeon).", "r²SCAN relaxation, 128 runs (166 atoms): 115 to 1,144 s each on 16 vCPUs (AMD EPYC, Intel Xeon).", "HSE06 single point, 4 runs (166 atoms): 723 to 1,045 s each on 16 vCPUs (AMD EPYC, Intel Xeon)."]}